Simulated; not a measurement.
{"formula": "Co5B2P", "space_group": "I4/mcm", "property": "magnetic ground state among collinear orders", "method": {"name": "r²SCAN", "program": "dft", "known_error": "On metals of V to Ni other than oxides and halides in our tests, it told rightly whether a magnet has a net moment or is an antiferromagnet in 82 of 96, made strong magnets' net moments 14% too large on average, and gave moments to 13 of 22 that have no magnetic order. Its competing phases and elements may have used one too. Put on one zero, their energies agreed within 0.13 meV per atom in nine of ten, but about one magnetic run in fifty ended in another state."}, "notes": ["The moments are spins alone, and a site's is that within a sphere whose radius is about 0.4 of its atom's shortest bond.", "A label such as Co1 counts that element's sites, in the structure's order.", "Moments that are too large can reverse the polarisation's sign, as they do in iron.", "r²SCAN puts the magnetic metals Cr, Fe and Co too low in energy beside many of their compounds, so one that has been made can seem unstable, most of all where that element is among its competing phases.", "In our tests r²SCAN made most magnetic metals' net moments too large, a few by over half. A weak moment can be several times too large, and even a large one may not be real."], "caution": "Some of these results are doubtful; see the notes after them.", "structure": {"cell": {"a": 5.439, "c": 9.88}, "sites": [["Co", "4c", 0, 0, 0], ["Co", "16l", 0.1649, 0.6649, 0.1396], ["B", "8h", 0.3776, 0.8776, 0], ["P", "4a", 0, 0, 0.25]], "relaxed_in": "r²SCAN", "starting_structure": "a calculated one from the Materials Project"}, "values": {"magnetic_order": "ferromagnetic", "kind_of_order_is_decided_in_this_method": true, "net_moment_μB_per_formula_unit": 5.77, "magnetisation_T": 0.92, "site_moments_μB": {"Co1": 1.3, "Co2": 1.15}, "spin_polarisation_at_fermi_level_percent": -26, "list_of_orders": [{"order": "parallel spins", "energy_meV_per_magnetic_atom": 0}, {"order": "spins opposed in none of the Co1–Co2 pairs at 2.46 Å, all of the bridged Co2–Co2 pairs at 2.54 Å and none of the Co2–Co2 pairs at 2.76 Å", "energy_meV_per_magnetic_atom": 16.3}, {"order": "spins opposed in half of the Co1–Co2 pairs at 2.46 Å, none of the bridged Co2–Co2 pairs at 2.54 Å and all of the Co2–Co2 pairs at 2.76 Å", "energy_meV_per_magnetic_atom": 45}, {"order": "spins opposed in all of the Co1–Co2 pairs at 2.46 Å, all of the bridged Co2–Co2 pairs at 2.54 Å and none of the Co2–Co2 pairs at 2.76 Å (0.6 to 1.0 μB on Co)", "energy_meV_per_magnetic_atom": 88}]}, "ground_state": {"method": "r²SCAN", "program": "dft", "energy_above_hull_meV_per_atom": 62}, "notes_on_the_results": {"notes": ["By their coarse meshes of k-points, the list's energies can be several meV off.", "The polarisation is averaged over about 0.1 eV, and is negative since it favours the minority spin.", "This is the lowest state found from 15 collinear starts. The list's distances and energies, per Co, are from rougher runs with fewer k-points, on the structure relaxed from parallel spins. With the two compared states relaxed and with the full k-points, the best other state lies 5.6 meV per Co higher. The list leaves out further states, from +47 up."]}}